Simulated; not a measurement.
{"formula": "PtSb2", "space_group": "Pa-3", "property": "relaxed structure and ground state", "method": {"name": "AM05", "program": "VASP 6.6.1", "in_general": "The crystal is relaxed with density functional theory in VASP, a plane-wave PAW code, using AM05, a GGA functional, with spin. DFT starts from a learned potential's guess (PET-MAD or PET-OMat) where that lies near the starting structure, and from the starting structure too where the guess goes far. A few collinear magnetic orders are tried wherever a moment survives, and the relaxation keeps the starting symmetry unless such an order lowers it. All this is at 0 K, for perfectly ordered crystals, without zero-point energy, spin–orbit coupling, a Hubbard U or long-range dispersion forces. VASP gives the energies, forces and stresses, and our own optimiser moves the atoms and the cell, with the stress corrected for the finite cutoff."}, "structure": {"cell": {"a": 6.453}, "sites": [["Pt", "4a", 0, 0, 0], ["Sb", "8c", 0.3743, 0.3743, 0.3743]], "relaxed_in": "AM05", "starting_structure": "a measured one from the Crystallography Open Database", "before_relaxation": {"space_group": "Pa-3", "cell": {"a": 6.442}, "sites": [["Pt", "4a", 0, 0, 0], ["Sb", "8c", 0.3753, 0.3753, 0.3753]]}}, "values": {"volume_Å3_per_atom": 22.39, "density_g_per_cm3": 10.84, "formation_energy_eV_per_atom": -0.489, "band_gap_eV": 0.0, "magnetic_order": "none"}, "measured": ["Measured at an unlisted temperature: a = 6.442 Å (Zeitschrift für anorganische und allgemeine Chemie, 1994; COD 9012348). The relaxed volume is 0.5% larger. In the measured cell, the relaxed fractional coordinates put every atom within 0.02 Å of its measured place."], "notes_on_the_results": {"notes": ["Relaxed PtSb₂: space group Pa-3, 12 atoms in the primitive cell, 22.39 Å³ per atom, 10.84 g/cm³", "Neighbours: Pt has 6 Sb at 2.67 Å [octahedron, angles 85 to 95°]. Sb has 3 Pt at 2.67 Å and 1 Sb at 2.81 Å.", "Formation energy: −0.489 eV per atom, from fcc Pt (space group Fm-3m) and rhombohedral Sb (space group R-3m).", "Magnetism: no moments. No lower state came from starting with parallel spins.", "Band gap (AM05): none, as the valence and conduction bands overlap, by at least 0.17 eV. The density of states at the Fermi level, averaged over about 0.1 eV, is 0.10 per eV per atom."]}, "run_times": {"this_calculation": ["VASP, AM05 single point, 4 runs (12 atoms): from 39 s (3×3×3 k-mesh, spin-polarised, light settings) to 5.0 min (250 k-points) on 16 vCPUs (AMD EPYC), summing to 8.0 min.", "The learned potential PET-OMat, finite-difference Hessian to precondition DFT's relaxation (12 atoms): 8 s on 4 vCPUs (AMD EPYC).", "VASP, AM05 relaxation (12 atoms, 5×5×5 k-mesh, 3 steps): 2.9 min on 16 vCPUs (AMD EPYC).", "VASP, AM05 single point with band energies (12 atoms, 250 k-points, bands at 136 k-points): 9.6 min on 16 vCPUs (AMD EPYC).", "Together these used 5.4 vCPU-hours."]}}